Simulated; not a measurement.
{"formula": "LiTaO3", "space_group": "P-1", "property": "phonon spectrum", "method": {"name": "harmonic phonons by finite displacements in r²SCAN", "program": "The DFT code for the forces and phonopy 4.13 for the interpolation, with our own scripts for the force constants and sums", "known_error": "In our tests of r²SCAN on insulators without moments, the highest optical frequency at Γ, without any longitudinal shift, was typically 1.3% from the measured one (91 crystals) and the entropy at 298 K 1.2% (62), with nine in ten within about 6 and 4%, but one soft polar mode was 30% too low."}, "notes": ["The force constants are from frozen waves at 8 distinct wavevectors, on a superlattice that is at least 10 Å across.", "The LO–TO splitting is from Born charges and ε∞ found by perturbation theory with r²SCAN.", "The optical frequencies at Γ are without the shift of the longitudinal modes.", "The sums over the modes are given whether or not the crystal survives to each temperature, and leave out anharmonicity and thermal expansion.", "An instability between the calculated wavevectors could be missed, as could a weak one to a uniform strain.", "The Debye temperature is that of a Debye spectrum with the same mean frequency, and can lie far from the usual one, which rests on the sound waves.", "Wavevectors q are in the reciprocal axes of the conventional cell.", "The values leave out spin–orbit coupling.", "The remaining notes are on the crystal's structure and ground state.", "In a wide-gap oxide of Ti, V, Nb, Ta, Mo or W, the gap in r²SCAN is typically 0 to 15% below the measured edge of absorption, by our tests."], "caution": "Some of these results are doubtful; see the notes after them.", "structure": {"cell": {"a": 5.082, "b": 5.159, "c": 5.316, "alpha": 77.25, "beta": 64.97, "gamma": 79.41}, "sites": [["Li", "2i", 0.2043, 0.4563, 0.1637], ["Ta", "2i", 0.3287, 0.0209, 0.8138], ["O", "2i", 0.0268, 0.7714, 0.9433], ["O", "2i", 0.3308, 0.1974, 0.4553], ["O", "2i", 0.4552, 0.7588, 0.1064]], "relaxed_in": "r²SCAN", "starting_structure": "a calculated one from the Alexandria database"}, "values": {"has_imaginary_modes": false, "highest_frequency_cm-1": 808, "optical_frequencies_at_gamma_cm-1": [88, 178, 214, 220, 238, 243, 246, 262, 288, 302, 318, 342, 357, 380, 387, 396, 438, 478, 501, 515, 550, 565, 604, 662, 673, 729, 797], "highest_longitudinal_frequency_at_gamma_cm-1": 808, "frequencies_at_zone_boundary_cm-1": {"q = (0, 1/2, 0)": [35, 45, 88, 99, 165, 194, 224, 238, 244, 246, 280, 294, 301, 309, 318, 354, 381, 413, 455, 480, 503, 527, 528, 571, 579, 631, 672, 674, 732, 803], "q = (1/2, 0, 0)": [48, 74, 92, 143, 183, 188, 205, 212, 250, 262, 274, 310, 319, 335, 335, 368, 378, 390, 409, 474, 480, 513, 526, 557, 606, 665, 688, 701, 755, 787], "q = (0, 0, 1/2)": [48, 62, 95, 162, 184, 186, 198, 216, 221, 255, 270, 296, 298, 326, 331, 377, 379, 404, 422, 473, 490, 506, 524, 554, 554, 668, 702, 702, 784, 796], "q = (1/2, 0, 1/2)": [62, 85, 88, 146, 183, 188, 222, 237, 239, 262, 272, 297, 310, 327, 337, 348, 382, 389, 428, 480, 500, 515, 517, 545, 582, 672, 690, 696, 764, 795], "q = (0, 1/2, 1/2)": [64, 87, 104, 141, 178, 181, 198, 218, 245, 251, 263, 286, 292, 316, 357, 377, 391, 400, 425, 480, 499, 518, 537, 575, 614, 635, 650, 702, 772, 781], "q = (1/2, 1/2, 1/2)": [64, 84, 87, 148, 176, 186, 208, 224, 237, 260, 282, 286, 310, 312, 360, 368, 384, 392, 441, 488, 488, 531, 546, 551, 618, 630, 653, 702, 757, 782], "q = (1/2, 1/2, 0)": [67, 88, 106, 145, 181, 183, 198, 201, 247, 265, 280, 297, 298, 318, 357, 358, 393, 400, 408, 492, 511, 520, 568, 593, 597, 625, 633, 692, 746, 793]}, "dispersion_cm-1": {"(ζ, 0, 0)": {"ζ = 0": [0, 0, 0, 88, 178, 214, 220, 238, 243, 246, 264, 288, 318, 318, 357, 365, 380, 387, 422, 477, 501, 515, 537, 565, 599, 662, 673, 729, 739, 797], "ζ = 1/4*": [29, 34, 95, 105, 184, 198, 211, 226, 245, 254, 275, 303, 304, 329, 345, 367, 376, 391, 416, 466, 506, 513, 524, 564, 604, 664, 676, 717, 748, 794], "ζ = 1/2": [48, 74, 92, 143, 183, 188, 205, 212, 250, 262, 274, 310, 319, 335, 335, 368, 378, 390, 409, 474, 480, 513, 526, 557, 606, 665, 688, 701, 755, 787]}, "(0, ζ, 0)": {"ζ = 0": [0, 0, 0, 88, 178, 214, 220, 243, 244, 246, 262, 288, 304, 318, 346, 357, 387, 395, 438, 475, 496, 501, 515, 565, 593, 662, 673, 679, 729, 802], "ζ = 1/4*": [23, 31, 69, 89, 172, 205, 219, 239, 241, 245, 275, 294, 302, 312, 331, 357, 382, 406, 447, 485, 499, 503, 522, 568, 586, 649, 669, 679, 731, 803], "ζ = 1/2": [35, 45, 88, 99, 165, 194, 224, 238, 244, 246, 280, 294, 301, 309, 318, 354, 381, 413, 455, 480, 503, 527, 528, 571, 579, 631, 672, 674, 732, 803]}, "(0, 0, ζ)": {"ζ = 0": [0, 0, 0, 88, 178, 214, 220, 238, 243, 246, 266, 288, 303, 318, 357, 374, 387, 395, 429, 472, 501, 515, 520, 551, 565, 662, 673, 729, 777, 805], "ζ = 1/4*": [30, 39, 91, 113, 181, 193, 210, 224, 238, 257, 274, 282, 310, 319, 340, 374, 386, 399, 425, 463, 502, 517, 520, 543, 566, 666, 681, 721, 780, 802], "ζ = 1/2": [48, 62, 95, 162, 184, 186, 198, 216, 221, 255, 270, 296, 298, 326, 331, 377, 379, 404, 422, 473, 490, 506, 524, 554, 554, 668, 702, 702, 784, 796]}}, "density_of_states": {"bin_width_cm-1": 50, "percent_of_modes": [2, 8, 3, 7, 10, 9, 9, 9, 5, 5, 8, 5, 3, 6, 4, 5, 1]}, "mean_frequency_cm-1": 384, "mean_frequency_by_element_cm-1": {"Li": 331, "Ta": 178, "O": 470}, "debye_temperature_of_the_mean_frequency_K": 736, "widest_gap_cm-1": 0, "zero_point_energy_meV_per_atom": 71.3, "vibrational_free_energy_meV_per_atom": {"50 K": 71, "100 K": 70, "200 K": 61, "298 K": 46, "600 K": -36, "1000 K": -199}, "vibrational_entropy_J_per_K_mol_atoms": {"50 K": 1.5, "100 K": 4.5, "200 K": 11.7, "298 K": 18.2, "600 K": 32.9, "1000 K": 45.0}, "isochoric_heat_capacity_J_per_K_mol_atoms": {"50 K": 2.5, "100 K": 6.8, "200 K": 14.2, "298 K": 18.4, "600 K": 22.9, "1000 K": 24.2}, "isochoric_specific_heat_at_298_K_J_per_g_K": 0.391, "mean_on_site_force_constant_N_per_m": {"Li": 48, "Ta": 564, "O": 244}, "rms_displacement_along_one_axis_at_298_K_Å": null, "rms_displacement_along_one_axis_at_0_K_Å": null, "rms_displacement_by_axis_at_298_K_Å": null}, "measured": ["Measured on LiTaO3 (R3c): Debye temperature 452 K (diffraction, tantalum-rich crystal, X-ray Debye-Waller factor).", "Measured on LiTaO3 (R3c): heat capacity 99 J/(mol K).", "Measured on LiTaO3 (R3c): heat capacity 102 J/(mol K), or 20.3 J/(K·mol of atoms) (single crystal).", "Measured on LiTaO3 (hexagonal, R3c): standard entropy 90 J/(mol K), or 18 J/(K·mol of atoms) (298 K).", "Measured on LiTaO3 (hexagonal, R3c): standard entropy 90 J/(mol K) (298 K)."], "ground_state": {"method": "r²SCAN", "program": "dft", "energy_above_hull_meV_per_atom": 63, "magnetic_order": "none"}, "notes_on_the_results": {"notes": ["No mode is imaginary at the wavevectors that were calculated. Between them the interpolation dips to 31i cm⁻¹ in a few modes, which is probably its own error. Calculated directly at q = (1/4, 1/8, 1/8), where it gave 31i, the lowest mode is 41 cm⁻¹.", "The zone's boundary is listed only where a wave doubles the cell. The softest mode there has 80% of its kinetic energy on Ta and 19% on O.", "The spectrum has no gap wider than 6 cm⁻¹.", "The displacements are unsettled and may be far off, and the sums at 50 to 200 K are less sure than the rest, since they rest on the longest waves, which the interpolation makes too soft.", "The dispersion's lines are in the reciprocal axes of the conventional cell, and run from Γ up to the wave that doubles the primitive cell. A point with * is interpolated, which is least sure for the lowest branches, and can make a real mode imaginary. At ζ = 0 the longitudinal modes have their shift for that direction. Here the interpolation may well make the lowest modes too soft.", "The remaining notes are on the crystal's structure and ground state.", "The crystal lies 63 meV per atom above another structure of this formula, a measured one (COD 2101846) in space group R3c."]}, "run_times": {"this_property": ["r²SCAN single point, 146 runs: from 6 s (10 atoms, 96 k-points) to 24 s (20 atoms, 48 k-points) on 4 vCPUs (AMD EPYC), summing to 39 min.", "r²SCAN single point, 15 runs (80 atoms, 12 k-points): 22 to 31 s each on 16 vCPUs (AMD EPYC), summing to 6.5 min.", "r²SCAN DFPT permittivity and Born charges with their ground state (10 atoms, 80 k-points, further k-points of its own for the field's response): 10 s on 16 vCPUs (AMD EPYC).", "phonopy, phonon spectrum and thermal properties from given force constants (10 atoms): 5 s on 4 vCPUs (AMD EPYC).", "phonopy, phonon density of states from given force constants (10 atoms): 3 s on 4 vCPUs (AMD EPYC).", "phonopy, phonon dispersion from given force constants (10 atoms): 2 s on 4 vCPUs (AMD EPYC).", "Together these used 4.4 vCPU-hours."]}}